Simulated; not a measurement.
{"formula": "C13H14Cl2CoN2", "space_group": "Imm2", "property": "Bader charges", "method": {"name": "r²SCAN+rVV10, with Bader's analysis of the density", "program": "our DFT code", "known_error": "In our tests on over 100 crystals, our DFT code's and VASP's mean charges of an element differed by 0.01 e in the median, and by about 0.3 e at most, in perchlorates, where our DFT code's match a calculation with all the electrons."}, "notes": ["Sites are numbered by element in the order of the structure's list, and are given only where an element's atoms differ by 0.05 e or more.", "A Bader charge is not an oxidation state: in a salt it's usually smaller, and in an alloy it also counts how the atoms share the space.", "Our own script averages the atoms' charges, and gives any maximum of the density on a bond between two like atoms of a non-metal or metalloid to those atoms.", "The remaining notes are on the crystal's structure and ground state.", "Without a U, the gap in r²SCAN+rVV10 of a compound with moments on an open d shell can be several times too narrow.", "r²SCAN+rVV10 can choose the wrong magnetic order, or give one to a crystal that really has none."], "structure": {"cell": {"a": 11.464, "b": 12.582, "c": 4.319}, "sites": [["N", "4d", 0, 0.1389, 0], ["H", "4c", 0.4228, 0, 0.4584], ["H", "8e", 0.0713, 0.1376, 0.8584], ["H", "8e", 0.1869, 0.2387, 0.2233], ["H", "8e", 0.1863, 0.3932, 0.5804], ["Co", "2a", 0, 0, 0.244], ["C", "2b", 0, 0.5, 0.8103], ["C", "4d", 0, 0.2292, 0.2018], ["C", "4d", 0, 0.4022, 0.6086], ["C", "8e", 0.1051, 0.2721, 0.3036], ["C", "8e", 0.1045, 0.3582, 0.5048], ["Cl", "4c", 0.1657, 0, 0.5235]], "relaxed_in": "r²SCAN+rVV10", "starting_structure": "a measured one from the Crystallography Open Database"}, "values": {"mean_charges_e": {"N": -1.21, "H": 0.16, "Co": 1.17, "C": 0.03, "Cl": -0.69}, "charges_of_unlike_sites_e": {"H1": 0.05, "H2": 0.44, "H3": 0.05, "H4": 0.06, "C1": 0.03, "C2": 0.3, "C3": 0.0, "C4": -0.03, "C5": -0.04}, "mean_basin_volumes_Å3": {"N": 12.3, "H": 5.6, "Co": 12.1, "C": 10.1, "Cl": 32.2}}, "ground_state": {"method": "r²SCAN+rVV10", "program": "our DFT code", "energy_above_hull_meV_per_atom": 147, "magnetic_order": "antiferromagnetic"}, "notes_on_the_results": {"notes": ["The remaining notes are on the crystal's structure and ground state.", "Its volume ends 5% smaller than in the measured structure from which it began. The calculation leaves out thermal and zero-point expansion."]}, "run_times": {"this_property": ["Our DFT code, r²SCAN+rVV10 single point with Bader charges (64 atoms, 90 k-points, spin-polarised): 2.6 min on 16 vCPUs (AMD EPYC)."]}}